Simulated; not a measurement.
{"series": "Loss of OEt from Nb(OEt)Z4 as a radical, in the gas", "what_changes": "the ligand Z, which stays", "about": "These values are gathered from the members' own records, and the series may have further members that aren't given here. A pair of members is compared in the methods that have both. The methods disagree on it if two put it in opposite orders, each by more than any stated margin, and it's otherwise too close to tell if one is within that margin. Signs are counted likewise. A percentage is null where the mean size is within the margin. Agreement between methods doesn't show that they're right.", "quantities": [{"quantity": "the reaction's enthalpy at 298 K, in kJ/mol", "methods_and_checks": ["Single points, in Gaussian bases, on PBE0-D3(BJ) structures, with shared vibrational and spin–orbit terms. CCSD(T) is in a triple-zeta basis, with MP2's correction to quadruple zeta. A member may never have been made. The check that follows covers only the members that are marked as within it. On 30 measured transition metals' bond enthalpies (nearly all to F, Cl or methyl, and none of them to Zr or Hf), ωB97M-V is off by a mean of 18 kJ/mol (4.8%), and passes the marks that were set beforehand."], "members": [{"member": "NbF4(OEt) (Z = F)", "ωB97M-V": 371.8, "PBE0-D3(BJ)": 366.0, "r²SCAN-D4": 381.0, "ωB97M(2)": 389.0, "CCSD(T)": 392.6}, {"member": "NbCl4(OEt) (Z = Cl)", "note": "ωB97M-V's reaction energy is 29 kJ/mol below CCSD(T)'s 349 (both electronic), so the main value is unsure.", "ωB97M-V": 305.3, "PBE0-D3(BJ)": 306.0, "r²SCAN-D4": 322.0, "ωB97M(2)": 333.3, "CCSD(T)": 334.1}, {"member": "Nb(OEt)5 (Z = OEt, ethoxo)", "ωB97M-V": 368.9, "PBE0-D3(BJ)": 356.8, "r²SCAN-D4": 371.7, "ωB97M(2)": 389.3}], "agreement": {"margin": 4.0, "all methods": {"on_each_member's_sign": {"agree": 3, "disagree": 0}, "on_each_pair's_order": {"agree": 2, "disagree": 0, "too_close_to_tell": 1}}, "PBE0-D3(BJ) against ωB97M-V": {"on_each_member's_sign": {"agree": 3, "disagree": 0}, "on_each_pair's_order": {"agree": 2, "disagree": 0, "too_close_to_tell": 1}, "mean_difference": -5.73, "mean_absolute_difference_as_percent_of_the_mean_size": 1.8, "mean_absolute_difference_in_changes_between_members_as_percent_of_their_mean_size": 19.2}, "r²SCAN-D4 against ωB97M-V": {"on_each_member's_sign": {"agree": 3, "disagree": 0}, "on_each_pair's_order": {"agree": 2, "disagree": 0, "too_close_to_tell": 1}, "mean_difference": 9.57, "mean_absolute_difference_as_percent_of_the_mean_size": 2.7, "mean_absolute_difference_in_changes_between_members_as_percent_of_their_mean_size": 20.9}, "ωB97M(2) against ωB97M-V": {"on_each_member's_sign": {"agree": 3, "disagree": 0}, "on_each_pair's_order": {"agree": 2, "disagree": 0, "too_close_to_tell": 1}, "mean_difference": 21.9, "mean_absolute_difference_as_percent_of_the_mean_size": 6.3, "mean_absolute_difference_in_changes_between_members_as_percent_of_their_mean_size": 16.2}, "CCSD(T) against ωB97M-V": {"on_each_member's_sign": {"agree": 2, "disagree": 0}, "on_each_pair's_order": {"agree": 1, "disagree": 0}, "mean_difference": 24.8, "mean_absolute_difference_as_percent_of_the_mean_size": 7.3, "mean_absolute_difference_in_changes_between_members_as_percent_of_their_mean_size": 12.0}}}, {"quantity": "the length of the bond that breaks, in Å", "methods_and_checks": ["Relaxed in PBE0-D3(BJ), in the DFT code. On 33 measured gas-phase bond lengths, PBE0-D3(BJ) is off by a mean of 0.009 Å (0.5%), and passes the marks that were set beforehand."], "members": [{"member": "NbF4(OEt) (Z = F)", "PBE0-D3(BJ)": 1.808}, {"member": "NbCl4(OEt) (Z = Cl)", "PBE0-D3(BJ)": 1.831}, {"member": "Nb(OEt)5 (Z = OEt, ethoxo)", "PBE0-D3(BJ)": 1.913}]}]}